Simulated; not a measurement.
{"formula": "Au3ScO6", "space_group": "P-1", "property": "large polarons", "method": {"name": "r²SCAN, by Fröhlich's model and Feynman's solution of it, from the band masses, the Born charges and the vibrations at Γ", "program": "dft", "known_error": "In our tests on six simple semiconductors and halides, the electrons' coupling lay within 20% of the value that follows from measurements in five (listed by Devreese, arXiv:cond-mat/0004497) and was half of it in CuCl (whose measured phonon we took from memory), and holes, edges of d or f bands and compounds of Pb, Bi or Po weren't tested."}, "notes": ["Spin–orbit coupling is left out. Where an edge is made of the levels of Au, other than s levels, it can change that carrier's mass severalfold, and the other values change with the mass.", "Masses are in electron masses, at the polar phonons' energy from each band edge, and α is the Fröhlich coupling. The model leaves out short-range forces, which can trap a carrier whatever its α.", "Here k is in the reciprocal vectors of the cell that is given.", "The remaining notes are on the crystal's structure and ground state.", "In our tests on compounds of Rh, Ir, Pd, Pt or Au with oxygen or a halogen, the gap in r²SCAN was typically 30 to 50% narrower than HSE06's, which may itself be too wide."], "caution": "Some of these results are doubtful; see the notes after them.", "values": {"electron_frohlich_coupling": 2.02, "electron_polaron_binding_meV": 97, "electron_polaron_mass_m_e": 3.2, "hole_frohlich_coupling": 1.86, "hole_polaron_binding_meV": 89, "hole_polaron_mass_m_e": 3.0, "mean_longitudinal_polar_phonon_meV": 47}, "structure": {"cell": {"a": 4.367, "b": 5.727, "c": 5.832, "alpha": 67.9, "beta": 87.1, "gamma": 90.82}, "sites": [["Au", "1a", 0, 0, 0], ["Au", "1e", 0.5, 0.5, 0], ["Au", "1f", 0.5, 0, 0.5], ["Sc", "1g", 0, 0.5, 0.5], ["O", "2i", 0.1793, 0.1435, 0.6517], ["O", "2i", 0.2393, 0.6884, 0.154], ["O", "2i", 0.3172, 0.6549, 0.6745]], "relaxed_in": "r²SCAN", "starting_structure": "a guess, made by putting other elements into another crystal's structure, and relaxing or resizing it with learned potentials"}, "ground_state": {"method": "r²SCAN", "program": "dft", "energy_above_hull_meV_per_atom": 0, "magnetic_order": "none"}, "notes_on_the_results": {"notes": ["ε∞ is 6.50 and ε₀ is 11.5, and 1/ε∞ − 1/ε₀, as a mean over directions, is 0.0703. The longitudinal polar modes that screen most lie between 20 and 90 meV. One mean stands for them only roughly.", "Electrons, at a point near k = (0.12, 0.11, 0.32): the conductivity mass is 2.0, and α uses ⟨√m⟩² = 2.2. Summed over the polar modes, α is 2.02, and with a mean phonon of 47 meV the length √(ħ/2mω) is 6.1 Å. The polaron is bound by 96.6 meV, and its mass is 3.2. With the band's anisotropy, the coupling adds to the polaron's mass, to first order, as α = 2.40 would in a round band. By direction and band, the masses run from about 0.86 to 9.4 or more, so one mass stands for them only roughly. At 0.70 Å⁻¹ from this edge the band is still within 0.03 eV of it, where even the heaviest fitted mass would put it 0.20 eV away. So the band is flatter along that way than the model takes it to be, or has another valley there, and these carriers' values are rough.", "Holes, at the zone-boundary point k = (0.5, 0.5, 0.5): the conductivity mass is 2.1, and α uses ⟨√m⟩² = 2.1. Summed over the polar modes, α is 1.86, and with a mean phonon of 47 meV the length √(ħ/2mω) is 6.2 Å. The polaron is bound by 89.3 meV, and its mass is 3.0.", "Each band within 0.12 eV of an edge is calculated out to 0.4 Å⁻¹ from it, and interpolated smoothly between the calculated directions. The conductivity mass is from the carriers' mean squared speed in those bands, by Boltzmann's weights. Their kT is set to two fifths of the phonons' energy, so that a parabolic band's current would be carried at that energy.", "For the coupling and the range of masses, a band is taken as a parabola in each direction, which understates α and the polaron's mass where it flattens further out. Where it doesn't reach the phonons' energy, the parabola is fitted where it comes nearest to that, and is rough. In the coupling, a split-off band counts by its Boltzmann factor at 300 K, or is left out if it's over 0.04 eV away and flat in some direction. A polaron's mass is the conductivity mass times the factor that Feynman's whole solution gives for the ellipsoid that best fits its band.", "With so narrow a calculated gap, ε∞ and a light band's mass can be far off, and the polarons' values with them."]}, "run_times": {"this_property": ["r²SCAN DFPT Γ-point phonons, permittivity and Born charges with their ground state (10 atoms, 180 k-points, further k-points of its own for the field's response): 63 s on 16 vCPUs (AMD EPYC).", "r²SCAN single point with band energies, 2 runs (10 atoms, 72 k-points): 7 s (bands at 189 k-points) and 10 s (bands at 393 k-points) on 16 vCPUs (AMD EPYC).", "r²SCAN single point with band energies, 3 runs (10 atoms, 72 k-points): from 9 s to 10 s (both of those: bands at 15 k-points) on 4 vCPUs (AMD EPYC), summing to 29 s.", "r²SCAN single point with band energies, 4 runs (10 atoms, 72 k-points, bands at 15 k-points): 10 to 40 s each on 4 vCPUs (Intel Xeon), summing to 80 s.", "Together these used 29 vCPU-minutes."]}}